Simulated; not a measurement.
{"formula": "SnV4S8", "space_group": "F-43m", "property": "surface energy and band edges", "of": {"face": "(2 1 0)", "termination": "S, with S (out of 3 S) at 0.21 Å, V at 0.43 Å, 2 S (out of 3 S) at 1.28 Å, V at 1.42 Å and Sn at 1.87 Å beneath it as cut"}, "method": {"name": "r²SCAN on a slab, with HSE06 for the band edges that are marked so", "program": "dft", "known_error": "Magnets with a gap are untested, and on ten faces of other crystals ionisation energies were on average 0.8 eV too low in r²SCAN and 0.4 eV off in HSE06, and up to 1.7 and 1.1 too low."}, "notes": ["Those differ slightly, which adds to the error of any difference between the runs, and can by itself fail a check.", "The slab was started in the crystal's magnetic order, and no other was tried at the face.", "The moments are sizes, for each element's outermost atoms, however deep those lie. Each is within a sphere whose radius is about 0.4 of its atom's shortest bond, so a change in that bond at the face changes the value by that alone.", "The cut isn't flat, but goes round some atoms.", "The cut breaks 10.7 V–S (2.56 to 2.57 Å) bonds per nm², for the two new faces together.", "The slab's atoms weren't shaken in DFT, so any distortion that orders the orbitals at the face may have been missed. In our tests with a U on six faces whose ions have a choice of orbitals, shaking lowered two surface energies, by 12 and 23%.", "The slab is bare and stoichiometric. A learned potential (PET-OMat) chose its cut and starting positions, from which r²SCAN relaxed it, with its middle held. A reconstruction may have been missed.", "The values leave out spin–orbit coupling.", "The remaining notes are on the crystal's structure and ground state.", "r²SCAN can choose the wrong magnetic order, or give one to a crystal that really has none."], "caution": "Some of these results are doubtful; see the notes after them.", "structure": {"cell": {"a": 9.986}, "sites": [["Sn", "4a", 0, 0, 0], ["V", "16e", 0.3924, 0.3924, 0.3924], ["S", "16e", 0.1396, 0.1396, 0.1396], ["S", "16e", 0.6236, 0.6236, 0.6236]], "relaxed_in": "r²SCAN", "starting_structure": "a calculated one, made by putting other elements into a structure from the Materials Project or the Crystallography Open Database and relaxing it with the learned potential PET-OMat", "slab": {"atoms": 130, "thickness_A": 22.3, "surface_cell": {"a": 9.93, "b": 12.3, "gamma": 66.2}}}, "values": {"surface_energy_J_per_m2": 0.43, "ionisation_energy_eV": 5.48, "electron_affinity_eV": 5.24, "ionisation_energy_hse06_eV": 6.04, "electron_affinity_hse06_eV": 4.84, "gap_at_face_eV": 0.24, "tensile_surface_stress_averaged_over_directions_N_per_m": 0.7, "outer_atoms_move_out_from_slab_middle_A": {"S": 0.01}, "moment_within_spheres_of_topmost_atoms_μB": {"V": 0.71}, "their_moment_within_spheres_in_the_crystal_μB": {"V": 1.45}}, "ground_state": {"method": "r²SCAN", "program": "dft", "energy_above_hull_meV_per_atom": 12, "magnetic_order": "antiferromagnetic"}, "notes_on_the_results": {"notes": ["In HSE06 the crystal and the slab may have their open shells in different states, so its band edges are less sure.", "The remaining notes are on the crystal's structure and ground state.", "In its magnetic order, a distortion strains the crystal by up to 1.1% and shifts atoms by up to 0.04 Å, which is averaged out in the structure that is given.", "Calculated moments can open a gap as narrow as this crystal's in one that is really a metal, as r²SCAN's do in TaSe₂, though a real gap may also be wider."]}, "run_times": {"this_property": ["The learned potential PET-OMat, first guess at the structure, which DFT may not use (26 atoms): 9 s on 4 vCPUs (AMD EPYC).", "The learned potential PET-OMat, screening and relaxations of candidate slabs, 4 runs: from 64 s (at most 96 atoms, 1 face) to 3.8 min (at most 200 atoms, 2 faces) on 16 vCPUs (AMD EPYC), summing to 10 min.", "r²SCAN relaxation in a fixed cell, 5 runs (spin-polarised, cell with vacuum): from 89 s (52 atoms, 16 k-points, 6 steps) to 12 min (130 atoms, 9 k-points, 6 steps) on 16 vCPUs (Intel Xeon), summing to 27 min.", "r²SCAN single point, 12 runs (spin-polarised): from 19 s (26 atoms, 60 k-points) to 11 min (130 atoms, 9 k-points, cell with vacuum) on 16 vCPUs (Intel Xeon), summing to 27 min.", "r²SCAN single point with band energies, 3 runs (spin-polarised, cell with vacuum): from 2.8 min (78 atoms, 16 k-points, bands at 10 k-points) to 17 min (130 atoms, 9 k-points, bands at 10 k-points) on 16 vCPUs (Intel Xeon), summing to 26 min.", "r²SCAN single point with band energies, 2 runs (26 atoms, bands at 1 k-point, spin-polarised): 36 s (18 k-points) and 45 s (32 k-points) on 4 vCPUs (Intel Xeon).", "HSE06 single point with band energies (26 atoms, 18 k-points, bands at 4 k-points, spin-polarised): 9.0 min on 16 vCPUs (Intel Xeon).", "PBEsol+U single point, 3 runs (26 atoms, 4 k-points, spin-polarised): 20 to 33 s each on 4 vCPUs (AMD EPYC), summing to 75 s.", "PBEsol+U search for the lowest filling of the orbitals (26 atoms, 4 k-points, spin-polarised, light settings): 6.8 min on 4 vCPUs (AMD EPYC).", "PBEsol+U single point (26 atoms, 4 k-points, spin-polarised): 18 s on 4 vCPUs (AMD EPYC).", "HSE06 single point with band energies (26 atoms, 18 k-points, bands at 4 k-points, spin-polarised): 2.6 min on 16 vCPUs (Intel Xeon).", "HSE06 single point, 3 runs (spin-polarised, cell with vacuum): from 22 min (52 atoms, 9 k-points) to 30 min (52 atoms, 6 k-points) on 16 vCPUs (Intel Xeon), summing to 76 min.", "r²SCAN relaxation in a fixed cell (52 atoms, 12 k-points, spin-polarised, cell with vacuum, 6 steps): 25 min on 16 vCPUs (Intel Xeon).", "Together these used 55 vCPU-hours.", "These runs were for 3 cuts of its faces together."]}}